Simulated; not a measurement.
{"series": "β-Hydride elimination from Et in BEtZ2, in the gas", "what_changes": "the ligand Z, which stays", "about": "These values are gathered from the members' own records, and the series may have further members that aren't given here. A pair of members is compared in the methods that have both. The methods disagree on it if two put it in opposite orders, each by more than any stated margin, and it's otherwise too close to tell if one is within that margin. Signs are counted likewise. A percentage is null where the mean size is within the margin. Agreement between methods doesn't show that they're right.", "quantities": [{"quantity": "the reaction's enthalpy at 298 K, in kJ/mol", "methods_and_checks": ["Single points, in Gaussian bases, on PBE0-D3(BJ) structures, with shared vibrational and spin–orbit terms. CCSD(T) is in a triple-zeta basis, with MP2's correction to quadruple zeta. A member may never have been made. The check that follows covers only the members that are marked as within it. On 16 measured enthalpies of reductive elimination (of H2, CH4, SiH4 or a halogen, mostly from groups 13 and 14), ωB97M-V is off by a mean of 11 kJ/mol (3.7%), and passes the marks that were set beforehand."], "members": [{"member": "BH2Et (Z = H)", "ωB97M-V": 142.0, "PBE0-D3(BJ)": 158.3, "r²SCAN-D4": 150.2, "ωB97M(2)": 141.1, "CCSD(T)": 133.4}, {"member": "BMe2Et (Z = Me)", "ωB97M-V": 138.7, "PBE0-D3(BJ)": 152.5, "r²SCAN-D4": 144.7, "ωB97M(2)": 138.7, "CCSD(T)": 133.0}, {"member": "BEt3 (Z = Et)", "ωB97M-V": 138.9, "PBE0-D3(BJ)": 152.4, "r²SCAN-D4": 144.7, "ωB97M(2)": 138.8, "CCSD(T)": 133.3}, {"member": "BEtCl2 (Z = Cl)", "ωB97M-V": 146.5, "PBE0-D3(BJ)": 160.4, "r²SCAN-D4": 152.5, "ωB97M(2)": 146.5, "CCSD(T)": 139.3}], "agreement": {"margin": 4.0, "all methods": {"on_each_member's_sign": {"agree": 4, "disagree": 0}, "on_each_pair's_order": {"agree": 2, "disagree": 0, "too_close_to_tell": 4}}, "PBE0-D3(BJ) against ωB97M-V": {"on_each_member's_sign": {"agree": 4, "disagree": 0}, "on_each_pair's_order": {"agree": 2, "disagree": 0, "too_close_to_tell": 4}, "mean_difference": 14.4, "mean_absolute_difference_as_percent_of_the_mean_size": 10.2, "mean_absolute_difference_in_changes_between_members_as_percent_of_their_mean_size": 32.1}, "r²SCAN-D4 against ωB97M-V": {"on_each_member's_sign": {"agree": 4, "disagree": 0}, "on_each_pair's_order": {"agree": 2, "disagree": 0, "too_close_to_tell": 4}, "mean_difference": 6.5, "mean_absolute_difference_as_percent_of_the_mean_size": 4.6, "mean_absolute_difference_in_changes_between_members_as_percent_of_their_mean_size": 27.2}, "ωB97M(2) against ωB97M-V": {"on_each_member's_sign": {"agree": 4, "disagree": 0}, "on_each_pair's_order": {"agree": 3, "disagree": 0, "too_close_to_tell": 3}, "mean_difference": -0.25, "mean_absolute_difference_as_percent_of_the_mean_size": 0.2, "mean_absolute_difference_in_changes_between_members_as_percent_of_their_mean_size": 10.6}, "CCSD(T) against ωB97M-V": {"on_each_member's_sign": {"agree": 4, "disagree": 0}, "on_each_pair's_order": {"agree": 3, "disagree": 0, "too_close_to_tell": 3}, "mean_difference": -6.77, "mean_absolute_difference_as_percent_of_the_mean_size": 4.8, "mean_absolute_difference_in_changes_between_members_as_percent_of_their_mean_size": 39.6}}}, {"quantity": "the saddle point's enthalpy over the separate reactants at 298 K, in kJ/mol", "methods_and_checks": ["Single points, in Gaussian bases, on PBE0-D3(BJ) structures, with shared vibrational and spin–orbit terms. CCSD(T) is in a triple-zeta basis, with MP2's correction to quadruple zeta. A member may never have been made. The check that follows covers only the members that are marked as within it. A check on 9 measured activation energies (of β-hydride elimination from alkyls of B, Al and Ga, and of the decay of SiH4, Si2H6 and GeH4) missed its marks, as only 5 gave a saddle in PBE0. With ωB97M-V added for such saddles, 9 of the same cases give one, and ωB97M-V is off by a mean of 10 kJ/mol (6.3%), and most on Si2H6, whose saddle lies under its products. Its changes between like molecules are 83% off, and too few are clear for a verdict."], "members": [{"member": "BMe2Et (Z = Me)", "note": "It's within the check. PBE0-D3(BJ) gave no saddle here that could be followed down to both sides, so for this barrier the structures and vibrations of the saddle and the reactants are ωB97M-V's.", "ωB97M-V": 148.0, "PBE0-D3(BJ)": 143.4, "r²SCAN-D4": 140.1, "ωB97M(2)": 149.2, "CCSD(T)": 147.4}, {"member": "BEt3 (Z = Et)", "note": "It's within the check. PBE0-D3(BJ) gave no saddle here that could be followed down to both sides, so for this barrier the structures and vibrations of the saddle and the reactants are ωB97M-V's.", "ωB97M-V": 141.2, "PBE0-D3(BJ)": 136.6, "r²SCAN-D4": 132.7, "ωB97M(2)": 142.0, "CCSD(T)": 140.1}, {"member": "BEtCl2 (Z = Cl)", "note": "It's within the check.", "ωB97M-V": 181.0, "PBE0-D3(BJ)": 177.7, "r²SCAN-D4": 178.0, "ωB97M(2)": 186.1, "CCSD(T)": 186.0}], "agreement": {"margin": 4.0, "all methods": {"on_each_member's_sign": {"agree": 3, "disagree": 0}, "on_each_pair's_order": {"agree": 3, "disagree": 0}}, "PBE0-D3(BJ) against ωB97M-V": {"on_each_member's_sign": {"agree": 3, "disagree": 0}, "on_each_pair's_order": {"agree": 3, "disagree": 0}, "mean_difference": -4.17, "mean_absolute_difference_as_percent_of_the_mean_size": 2.7, "mean_absolute_difference_in_changes_between_members_as_percent_of_their_mean_size": 3.3}, "r²SCAN-D4 against ωB97M-V": {"on_each_member's_sign": {"agree": 3, "disagree": 0}, "on_each_pair's_order": {"agree": 3, "disagree": 0}, "mean_difference": -6.47, "mean_absolute_difference_as_percent_of_the_mean_size": 4.1, "mean_absolute_difference_in_changes_between_members_as_percent_of_their_mean_size": 13.8}, "ωB97M(2) against ωB97M-V": {"on_each_member's_sign": {"agree": 3, "disagree": 0}, "on_each_pair's_order": {"agree": 3, "disagree": 0}, "mean_difference": 2.37, "mean_absolute_difference_as_percent_of_the_mean_size": 1.5, "mean_absolute_difference_in_changes_between_members_as_percent_of_their_mean_size": 10.8}, "CCSD(T) against ωB97M-V": {"on_each_member's_sign": {"agree": 3, "disagree": 0}, "on_each_pair's_order": {"agree": 3, "disagree": 0}, "mean_difference": 1.1, "mean_absolute_difference_as_percent_of_the_mean_size": 1.4, "mean_absolute_difference_in_changes_between_members_as_percent_of_their_mean_size": 15.3}}}]}